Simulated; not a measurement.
{"property": "XPS core-level shifts at a defect", "host": "α-quartz SiO₂", "formula": "SiO2", "space_group": "P3_221", "defect": "B on a site of Si next to S on a site of O", "symbol": "B_Si–S_O(-1)", "charge": -1, "series": ["Core-level shifts of S in α-quartz SiO₂", "Core-level shifts of B in α-quartz SiO₂", "Core-level shifts of the host's atoms around a guest on a site of Si next to S on a site of O in α-quartz SiO₂"], "method": "Every value is calculated by DFT, and not measured, in the plane-wave PAW program VASP 6.6.1. The cell has 144 sites, on a lattice from r²SCAN in our DFT code, with one mean-value k-point, a cutoff of 410 eV and the PAW files B_GW, O, S_GW and Si_GW. The start is the lowest state of this charge in an earlier search of many sites, shapes and spins, in r²SCAN and HSE06. Its relaxation is in the meta-GGA r²SCAN, as a closed shell. That state's bonds, charges and core levels are used to choose at most three atoms, within 5.5 Å of the defect. On that structure, r²SCAN, the screened hybrid HSE06 and the GGA PBEsol give each one's binding energy as the difference of two total energies (ΔSCF), without and with a whole core hole. Its electron leaves the cell, the valence electrons relax, and the atoms and the other core electrons are held. The hole has no spin, and there is no spin–orbit coupling. Such an energy holds a constant of the PAW file, so only its shift is given, from a reference in the same supercell. Our own code aligns each cell with the perfect one by its far atoms' core levels, and takes out the potential of a charged defect's images, as Kumagai and Oba's point charges (Phys. Rev. B 89, 195205) in the crystal's calculated static permittivity. Bader charges are from critic2, with the smooth valence density summed in the whole density's basins, so they can differ from all-electron ones. The warm-ups start from neutral atoms' density, which in a charged cell draws a harmless warning from VASP's mixer (BRMIX).", "definitions": "A positive shift is to a higher binding energy. It's that between two peaks of one sample, with one Fermi level, in the limit of few defects. A defect that moves the Fermi level also moves all the peaks together, which isn't counted. A charged defect's own potential is counted, with no screening by free carriers or by a nearby defect of the other sign. The initial-state part is from the Kohn–Sham core level in the ground state, and the screening part is the rest, which is negative where the electrons screen the hole better than at the reference. The final state is the one that an SCF with a closed shell reached, and there are no satellites, widths or intensities. Few atoms lie beside a dilute defect, so a shift doesn't show that its peak could be seen. A small v is a vacancy.", "lab_check": "This method missed its lab check, whose mark was a mean miss of 25%. On 36 shifts of a host's atom with one or two known bonds changed, r²SCAN's mean miss was 0.63 eV, or 56% of the measured shifts' mean size (59% in HSE06 and 52% in PBEsol). Of the 34 that were measured at 0.3 eV or more, it gave 33 the right sign and 1 almost no shift, but it gave the smaller shift of Si–H in silicon the wrong sign. All are lines of O, C, Si, Ge or As, so no metal's line was checked, and none was measured at a lone defect in a bulk crystal. They are of the same bond at a surface, at an interface or in a film, where its strain, screening and charge differ. Our shift was too large in 13 of the 14 where our defect was charged (mostly O–H), and too small in 15 of the 22 where it was neutral. On 6 shifts between two forms of a guest, mostly in heavily doped or implanted samples, r²SCAN's mean miss was 2.55 eV (89%), with every sign right. Most of that miss is from two shifts in SiO₂ between forms of opposite charge, which it made about 2.5 times too large.", "known_error": "In our tests in r²SCAN, a cell about twice as large moved 35 shifts at 16 charged defects by a mean 0.02 eV (1.5% of their mean size) and at most 0.08, and 12 shifts at 6 neutral ones by a mean 0.04 eV (6%) and at most 0.15, at a deep defect in silicon. A cutoff of 600 eV with harder PAW files for the light elements moved 20 shifts by a mean 0.01 eV (0.7%). Like atoms' core levels in the perfect cells differ by up to 0.04 eV, and mostly by under 0.01, so a shift of under 0.1 eV means little. Searching 61 defects again, with three times the random moves, found a lower state at 7 of their 183 stable charges (4%).", "notes": ["In our tests on a few gas molecules, the frozen core of this PAW file for S made S 2p shifts about 6% larger than all-electron ΔSCF's in PySCF.", "In our test on one pair of gas molecules, the frozen core of this PAW file for B made the B 1s shift 7% larger than all-electron ΔSCF's in PySCF.", "In our tests on a few gas molecules, the frozen core of this PAW file for Si made Si 2p shifts about 10% larger than all-electron ΔSCF's in PySCF with bonds to F or Cl, and about 20% with bonds to O."], "lines": [{"line": "S 2p", "atom": "S1", "which": "the defect's own S", "neighbours_in_r²SCAN": "1 B at 2.02 Å and 1 Si at 2.04 Å", "Bader_charge_in_r²SCAN_e": -1.31, "against": "the line of S_O(0) in the same crystal", "shift_eV": {"r²SCAN": -2.09, "HSE06": -2.11, "PBEsol": -2.02}, "agreement_between_methods": "The three methods agree on the sign. They span 0.09 eV, or 4% of their mean size.", "parts_in_r²SCAN_eV": {"initial_state": -1.95, "screening": -0.14}, "alignment_and_images_included_in_r²SCAN_eV": -0.78, "reference_sites_in_r²SCAN": [{"neighbours": "2 Si at 2.07 to 2.08 Å", "Bader_charge_e": -1.39}]}, {"line": "B 1s", "atom": "B2", "which": "the defect's own B", "neighbours_in_r²SCAN": "3 O at 1.44 Å and 1 S at 2.02 Å", "Bader_charge_in_r²SCAN_e": 2.3, "against": "the line of B_Si(-1) in the same crystal", "shift_eV": {"r²SCAN": -0.45, "HSE06": -0.44, "PBEsol": -0.44}, "agreement_between_methods": "The three methods agree on the sign. They span 0.01 eV, or 2% of their mean size.", "parts_in_r²SCAN_eV": {"initial_state": 0.13, "screening": -0.58}, "alignment_and_images_included_in_r²SCAN_eV": 0.09, "reference_sites_in_r²SCAN": [{"neighbours": "4 O at 1.47 to 1.48 Å", "Bader_charge_e": 2.43}]}, {"line": "Si 2p", "atom": "Si6", "which": "the Si whose bonds the defect changes most, or one of several such, which is on or near a site of its own, 2.0 Å from the nearest part of the defect", "neighbours_in_r²SCAN": "3 O at 1.63 to 1.64 Å and 1 S at 2.04 Å", "Bader_charge_in_r²SCAN_e": 3.09, "against": "the line of Si in the perfect crystal", "shift_eV": {"r²SCAN": -1.68, "HSE06": -1.66, "PBEsol": -1.63}, "agreement_between_methods": "The three methods agree on the sign. They span 0.05 eV, or 3% of their mean size.", "parts_in_r²SCAN_eV": {"initial_state": -1.19, "screening": -0.49}, "alignment_and_images_included_in_r²SCAN_eV": -0.69, "reference_sites_in_r²SCAN": [{"neighbours": "4 O at 1.61 to 1.62 Å", "Bader_charge_e": 3.23}]}], "structure_in_r²SCAN": {"shape": "One S lies 0.50 Å from a 2-fold site of O, with 1 B at 2.02 Å and 1 Si at 2.04 Å. One B lies 0.35 Å from a 4-fold site of Si, with 3 O at 1.44 Å and 1 S at 2.02 Å. Those two atoms are 2.02 Å apart.", "largest_force_eV_per_Å": 0.02, "triplet_above_the_closed_shell_at_this_structure_and_k_point_eV": 5.34, "nearest_and_most_shifted_atoms": {"columns": "atom, x, y and z (Å from the defect's middle), Bader charge (e), and initial-state shift (eV; B 1s, O 1s, S 2p and Si 2p) from its own site in the perfect crystal, or for one of the defect's own atoms from its reference", "rows": ["S1 0.907 -0.380 -0.235 -1.31 -1.95", "B2 -0.907 0.380 0.236 +2.30 +0.13", "O3 -1.560 0.903 -0.934 -1.61 -1.71", "O4 -1.534 -0.825 0.715 -1.61 -1.72", "O5 -0.737 1.376 1.263 -1.61 -1.68", "Si6 1.951 0.547 -1.717 +3.09 -1.19", "Si7 -2.963 0.597 -1.623 +3.23 -1.04", "Si8 0.295 2.434 1.851 +3.23 -1.00", "Si9 -2.149 -1.641 1.920 +3.23 -1.05", "O10 3.480 0.794 -1.168 -1.62 -0.90", "O11 2.082 -0.420 -3.040 -1.62 -0.95", "O12 1.998 -0.693 2.689 -1.62 -0.90", "O13 1.368 1.956 -2.280 -1.62 -0.85", "O14 3.837 -1.104 0.744 -1.62 -0.70", "O15 2.031 -2.967 1.335 -1.62 -0.70", "Si16 2.924 -1.749 1.916 +3.23 -0.67"]}, "references": {"B_Si(-1)": "One B lies on a 4-fold site of Si, with 4 O at 1.47 to 1.48 Å.", "S_O(0)": "One S lies 0.62 Å from a 2-fold site of O, with 2 Si at 2.07 to 2.08 Å."}, "primitive_cell_Å": ["4.9192 0.0000 0.0000", "-2.4596 4.2602 0.0000", "0.0000 0.0000 5.4160"], "supercell_matrix": [[-2, 1, 0], [-2, -3, 0], [2, 1, 2]], "nearest_image_Å": 13}, "run_times": ["r²SCAN relaxation in VASP, with core levels and a triplet's single point, 2 runs (144 atoms): 555 to 1,384 s each on 16 vCPUs (AMD EPYC).", "r²SCAN relaxation of the perfect cell in VASP, with core levels and Bader charges (144 atoms): 271 s on 16 vCPUs (Intel Xeon).", "r²SCAN relaxation in VASP, with core levels, a triplet's single point and Bader charges (144 atoms): 1,064 s on 16 vCPUs (AMD EPYC).", "r²SCAN single point in VASP, and its Bader charges in critic2, 4 runs (144 atoms): 183 to 202 s each on 16 vCPUs (AMD EPYC).", "r²SCAN single points without a core hole and with each, in VASP, from a semilocal warm-up, 5 runs (144 atoms): 248 to 468 s each on 16 vCPUs (AMD EPYC, Intel Xeon).", "HSE06 single point without a core hole, in VASP, from a semilocal warm-up, 4 runs (144 atoms): 608 to 914 s each on 16 vCPUs (AMD EPYC, Intel Xeon).", "HSE06 single point with a core hole, in VASP, from a semilocal warm-up, 7 runs (144 atoms): 463 to 1,044 s each on 16 vCPUs (AMD EPYC, Intel Xeon).", "PBEsol single points without a core hole and with each, in VASP, from a semilocal warm-up, 5 runs (144 atoms): 152 to 309 s each on 16 vCPUs (AMD EPYC, Intel Xeon).", "PBEsol single point without a core hole, in VASP, from a semilocal warm-up (144 atoms): 74 s on 16 vCPUs (Intel Xeon)."]}